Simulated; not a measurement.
{"formula": "C11H12Cl2", "space_group": "P-1", "property": "band gap", "method": {"name": "HSE06, without phonons or spin–orbit coupling, but for the values that name the coupling", "program": "dft", "known_error": "In our tests on crystals of molecules or rare-gas atoms, HSE06's gap was 2 to 4.6 eV narrower than our G₀W₀'s and 3.8 narrower than one measured band gap, though 0.3 above one edge of absorption."}, "notes": ["HSE06's band edges were sought on its k-mesh, at points where the ground state's bands lie at or near their edges, and where its own levels pointed to a narrower gap. So a place that symmetry doesn't fix is usually taken from those bands, and is only rough.", "Coordinates of k are in the reciprocal axes of the conventional cell."], "values": {"band_gap_eV": 5.17, "gap_type": "indirect", "valence_top_at": "zone-boundary point k = (0.5, 0, 0)", "conduction_bottom_at": "near k = (0.14, 0.53, 0.02)", "least_direct_gap_eV": 5.28, "least_direct_gap_at": "near k = (−0.16, 0.25, 0.12)", "band_gap_with_spin_orbit_eV": 5.17}, "structure": {"cell": {"a": 6.702, "b": 8.674, "c": 9.675, "alpha": 81.61, "beta": 70.27, "gamma": 67.43}, "sites": [["C", "2i", 0.0226, 0.3834, 0.2975], ["C", "2i", 0.0523, 0.2348, 0.2416], ["C", "2i", 0.152, 0.8406, 0.2084], ["C", "2i", 0.1968, 0.3993, 0.3347], ["C", "2i", 0.2576, 0.0999, 0.2214], ["C", "2i", 0.2966, 0.9455, 0.1504], ["C", "2i", 0.3961, 0.7681, 0.2086], ["C", "2i", 0.401, 0.2652, 0.3162], ["C", "2i", 0.4315, 0.1165, 0.2594], ["C", "2i", 0.4328, 0.3643, 0.9008], ["C", "2i", 0.4386, 0.7435, 0.3554], ["H", "2i", 0.0835, 0.7774, 0.7877], ["H", "2i", 0.1367, 0.5123, 0.6883], ["H", "2i", 0.1714, 0.5157, 0.3788], ["H", "2i", 0.2619, 0.3681, 0.916], ["H", "2i", 0.3144, 0.8393, 0.4336], ["H", "2i", 0.3464, 0.9543, 0.031], ["H", "2i", 0.3931, 0.2552, 0.6593], ["H", "2i", 0.408, 0.987, 0.7561], ["H", "2i", 0.4336, 0.6221, 0.4034], ["H", "2i", 0.4399, 0.4872, 0.8605], ["H", "2i", 0.4603, 0.3412, 1.0078], ["H", "2i", 0.4626, 0.7248, 0.6537], ["Cl", "2i", 0.0676, 0.1121, 0.6233], ["Cl", "2i", 0.0688, 0.7704, 0.0812]], "relaxed_in": "r²SCAN+rVV10", "starting_structure": "a measured one from the Crystallography Open Database"}, "ground_state": {"method": "r²SCAN+rVV10", "program": "dft", "energy_above_hull_meV_per_atom": 160, "band_gap_eV": 4.32, "magnetic_order": "none"}, "notes_on_the_results": {"notes": ["Spin–orbit coupling doesn't change the gap in r²SCAN on this structure, and so is taken not to change HSE06's."]}, "run_times": {"this_property": ["HSE06 single point with band energies (50 atoms, 12 k-points, bands at 8 k-points): 22 s on 16 vCPUs (AMD EPYC).", "r²SCAN single point, 2 runs (50 atoms): 6 s (24 k-points) and 24 s (90 k-points) on 16 vCPUs.", "r²SCAN single point with band energies, 3 runs (50 atoms, 24 k-points): from 9 s (bands at 30 k-points) to 15 s (bands at 94 k-points) on 16 vCPUs (AMD EPYC), summing to 36 s.", "r²SCAN+SOC single point with band energies (50 atoms, 24 k-points, with a search for the band edges over many further k-points): 20 s on 16 vCPUs (AMD EPYC).", "Together these used 29 vCPU-minutes.", "Of these, the runs added for a study of the band edges with spin–orbit coupling (methods run: r²SCAN, r²SCAN+SOC) used 23 vCPU-minutes.", "A calculation may also rest on runs that weren't added for it."]}}